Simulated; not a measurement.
{"formula": "CoP2O7", "space_group": "P-1", "property": "band gap", "method": {"name": "HSE06, without phonons or spin–orbit coupling", "program": "dft", "known_error": "In our tests on 44 magnetic insulators of 3d metals, HSE06 missed the measured gap, mostly an edge of absorption, by 0.7 eV on average, and was usually too wide."}, "notes": ["Whether the gap is direct is judged in the zone of the magnetic cell, which is twice as large as the crystal's primitive cell and folds its bands.", "The remaining notes are on the crystal's structure and ground state.", "r²SCAN+U can choose the wrong magnetic order, or give one to a crystal that really has none."], "values": {"band_gap_eV": 2.29, "gap_type": "direct", "least_direct_gap_eV": 2.29, "sizes_of_the_largest_moments_within_atomic_spheres_μB": {"Co": 0.95}}, "structure": {"cell": {"a": 4.607, "b": 6.686, "c": 7.665, "alpha": 91.28, "beta": 92.78, "gamma": 105.55}, "sites": [["Co", "1a", 0, 0, 0], ["Co", "1h", 0.5, 0.5, 0.5], ["P", "2i", 0.0268, 0.6381, 0.2622], ["P", "2i", 0.3902, 0.7577, 0.81], ["O", "2i", 0.142, 0.3323, 0.5771], ["O", "2i", 0.1395, 0.8312, 0.1598], ["O", "2i", 0.1934, 0.5351, 0.8647], ["O", "2i", 0.2, 0.9126, 0.8205], ["O", "2i", 0.3022, 0.5563, 0.302], ["O", "2i", 0.3409, 0.21, 0.0575], ["O", "2i", 0.4559, 0.7412, 0.6183]], "relaxed_in": "r²SCAN+U (U = 2.3 eV on Co)", "starting_structure": "a calculated one from the Open Quantum Materials Database"}, "ground_state": {"method": "r²SCAN+U", "program": "dft", "energy_above_hull_meV_per_atom": 112, "band_gap_eV": 1.21, "magnetic_order": "antiferromagnetic"}, "run_times": {"this_property": ["HSE06 single point with band energies (40 atoms, 20 k-points, bands at 7 k-points, spin-polarised): 2.6 min on 16 vCPUs (AMD EPYC)."]}}